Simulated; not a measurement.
{"formula": "CrCl3", "space_group": "C2/m", "property": "Bader charges", "method": {"name": "r²SCAN+U+rVV10 (U = 1 eV on Cr), with Bader's analysis of the density", "program": "our DFT code", "known_error": "In our tests on over 100 crystals, our DFT code's and VASP's mean charges of an element differed by 0.01 e in the median, and by about 0.3 e at most, in perchlorates, where our DFT code's match a calculation with all the electrons."}, "notes": ["A Bader charge is not an oxidation state: in a salt it's usually smaller, and in an alloy it also counts how the atoms share the space.", "Our own script averages the atoms' charges, and gives any maximum of the density on a bond between two like atoms of a non-metal or metalloid to those atoms.", "The remaining notes are on the crystal's structure and ground state.", "In our tests on five chlorides and bromides, the gap in r²SCAN with a U was up to 1.5 eV too narrow.", "r²SCAN+U+rVV10 can choose the wrong magnetic order, or give one to a crystal that really has none."], "caution": "The crystal's structure or ground state is in some doubt; see the notes after the results.", "values": {"mean_charges_e": {"Cr": 1.65, "Cl": -0.55}, "mean_basin_volumes_Å3": {"Cr": 9.0, "Cl": 26.7}}, "structure": {"cell": {"a": 5.976, "b": 10.345, "c": 6.086, "beta": 108.55}, "sites": [["Cr", "4g", 0, 0.1666, 0], ["Cl", "4i", 0.2211, 0, 0.2331], ["Cl", "8j", 0.251, 0.3236, 0.2307]], "relaxed_in": "r²SCAN+U+rVV10 (U = 1 eV on Cr)", "starting_structure": "a calculated one from the Materials Project"}, "ground_state": {"method": "r²SCAN+U+rVV10", "program": "our DFT code", "energy_above_hull_meV_per_atom": 0, "magnetic_order": "ferromagnetic", "kind_of_order_is_decided_in_this_method": false}, "notes_on_the_results": {"notes": ["The remaining notes are on the crystal's structure and ground state.", "The magnetic order is undecided, since the lowest states are too close to rank with confidence.", "The gap depends on the order: in r²SCAN+U+rVV10 and on the same k-points, another state, with opposed spins and no net moment, has a gap that is 0.20 eV wider."]}, "run_times": {"this_property": ["Our DFT code, r²SCAN+U+rVV10 single point with Bader charges (8 atoms, 240 k-points, spin-polarised): 19 s on 16 vCPUs (AMD EPYC)."]}}